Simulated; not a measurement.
{"formula": "Li2Al2Si3O10·2H2O", "space_group": "Fdd2", "property": "relaxed structure and formation energy", "method": {"name": "r²SCAN", "program": "dft", "known_error": "On oxides and halides in our tests, it missed measured formation enthalpies by 0.07 eV per atom and volumes by 1% on average. Its competing phases and elements may have used any of our builds. Put on one zero, their energies agreed within 0.13 meV per atom in nine of ten, but about one magnetic run in fifty ended in another state."}, "notes": ["A learned potential took the relaxation's first steps, and DFT finished it. No distortion of lower symmetry was looked for, except any that an order of spins or orbitals brings, so the crystal may be unstable against one.", "The hull is built from a list of measured and predicted phases of these elements, in the same method. Most of those were relaxed by a learned potential and then loosely by DFT, which in a few left the potential's cell as it was.", "A label such as H1 counts that element's sites, in the structure's order.", "Our list of phases has no other structure of this formula, so none was compared.", "The gap in r²SCAN is typically 20 to 30% too narrow, by our tests."], "values": {"formation_energy_eV_per_atom": -2.502, "energy_above_hull_meV_per_atom": 16, "cohesive_energy_eV_per_atom": 5.45, "band_gap_eV": 5.55, "gap_is_direct": true, "least_direct_gap_eV": 5.55, "density_g_per_cm3": 2.19, "volume_Å3_per_atom": 11.46, "magnetic_order": "none", "dimensions_of_bonding": 3, "is_polar": true, "nearest_neighbours_Å": {"H–O": 0.97, "Si–O": 1.61, "Al–O": 1.74, "Li–O": 2.08}, "neighbours": {"Li": "5 O at 2.08 to 2.36 Å", "Al": "4 O (2 at 1.74, 1 at 1.75 and 1 at 1.76 Å) [AlO₄ tetrahedron, angles 99 to 113°]", "H1": "1 O at 0.98 Å, facing 1 O at 1.90 Å (O–H···O 174°)", "H2": "1 O at 0.97 Å, facing 1 O at 2.25 Å (O–H···O 144°)", "Si1 and Si2": "4 O at 1.61 to 1.63 Å [SiO₄ tetrahedron, angles 106 to 114°]", "O1": "1 Si at 1.61 Å and 1 Al at 1.74 Å (Si–O–Al 136°)", "O2": "2 H at 0.97 and 0.98 Å (106° apart) and 2 Li at 2.11 and 2.36 Å (Li–O–Li 115°)", "O3, O4 and O6": "1 Si at 1.61 to 1.62 Å, 1 Al at 1.74 to 1.76 Å (Si–O–Al 129 to 135°) and 1 Li at 2.08 to 2.17 Å", "O5": "2 Si at 1.63 Å (139° apart)"}, "shortest_distances_of_other_pairs_Å": {"Li–Al": 2.83, "Al–Si": 3.01, "Li–Si": 3.02, "Si–Si": 3.06, "Al–Al": 3.69, "Li–Li": 3.78}, "lowest_mixture_of_other_formulas": [{"formula": "LiAlSiO4", "space_group": "R3", "share_of_atoms": 0.609, "formation_energy_eV_per_atom": -3.042, "structure_is_from": "the Materials Project"}, {"formula": "H2O", "space_group": "Cmc2_1", "share_of_atoms": 0.261, "formation_energy_eV_per_atom": -1.045, "structure_is_from": "the Materials Project"}, {"formula": "SiO2", "space_group": "P3_221", "share_of_atoms": 0.13, "formation_energy_eV_per_atom": -3.021, "structure_is_from": "the Materials Project"}], "energy_above_that_mixture_meV_per_atom": 16}, "structure": {"cell": {"a": 17.453, "b": 18.71, "c": 6.459}, "sites": [["Li", "16b", 0.0294, 0.2051, 0], ["Al", "16b", 0.0362, 0.4074, 0.266], ["H", "16b", 0.0311, 0.3473, 0.8466], ["H", "16b", 0.0908, 0.3043, 0.7181], ["Si", "8a", 0, 0, 0.3795], ["Si", "16b", 0.1035, 0.0334, 0.0099], ["O", "16b", 0.0083, 0.428, 0.0146], ["O", "16b", 0.0387, 0.3028, 0.7694], ["O", "16b", 0.0428, 0.0929, 0.9316], ["O", "16b", 0.0628, 0.3182, 0.2852], ["O", "16b", 0.0771, 0.0054, 0.2387], ["O", "16b", 0.1082, 0.4663, 0.3507]], "relaxed_in": "r²SCAN", "before_relaxation": {"source": "a calculated one from the Open Quantum Materials Database", "space_group": "Fdd2", "cell": {"a": 17.398, "b": 18.379, "c": 6.406}, "sites": [["Li", "16b", 0.0293, 0.2115, 0], ["Al", "16b", 0.0334, 0.4046, 0.2645], ["H", "16b", 0.034, 0.3496, 0.8428], ["H", "16b", 0.0948, 0.3039, 0.7127], ["Si", "8a", 0, 0, 0.3783], ["Si", "16b", 0.1042, 0.0317, 0.0083], ["O", "16b", 0.0034, 0.4249, 0.0108], ["O", "16b", 0.0425, 0.3027, 0.7692], ["O", "16b", 0.0443, 0.0948, 0.9378], ["O", "16b", 0.0596, 0.3135, 0.2805], ["O", "16b", 0.0792, 0.0012, 0.2402], ["O", "16b", 0.1067, 0.4645, 0.3428]]}}, "notes_on_the_results": {"notes": ["Through its 5 O, Li shares an edge with 1 Al, and corners with 2 Li (Li–O–Li 115°), 1 Al and 3 Si. Through its 4 O, Al shares an edge with 1 Li, and corners with 1 Li and 4 Si. Through its 4 O, Si1 shares corners with 2 Al and 2 Si (Si–O–Si 139°). Through its 4 O, Si2 shares corners with 3 Li, 3 Al and 1 Si (Si–O–Si 139°).", "The formation energy is relative to bcc Li, fcc Al, H₂ molecules, diamond Si and O₂ molecules.", "No moments survive from a start with parallel spins.", "The band gap is direct, at Γ."]}, "run_times": {"relaxation_and_ground_state": ["The learned potential PET-MAD, first guess at the structure, which DFT may not use (46 atoms): 26 s on 4 vCPUs (AMD EPYC).", "r²SCAN single point, 2 runs (46 atoms): 15 s (81 k-points) and 19 s (24 k-points, spin-polarised) on 16 vCPUs (AMD EPYC).", "r²SCAN relaxation (46 atoms, 24 k-points, 6 steps): 19 s on 16 vCPUs (AMD EPYC).", "r²SCAN single point with band energies, 2 runs (46 atoms, 24 k-points): 12 s (bands at 4 k-points) and 26 s (bands at 45 k-points) on 16 vCPUs (AMD EPYC).", "Together these used 26 vCPU-minutes."]}}